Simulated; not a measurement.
{"formula": "Nd2SiO4Se", "space_group": "Pbcm", "property": "elastic stiffness", "method": {"name": "r²SCAN, from the stresses under strains of about 1% with the atoms relaxed, at 0 K", "program": "our DFT code", "known_error": "In our tests of r²SCAN on semiconductors and insulators without moments, the bulk modulus was typically 6% from the measured one (167 crystals), and the shear modulus 4%, mostly too high (57)."}, "notes": ["The constants are the independent ones, in Voigt's notation, with x along a and y in the plane of a and b.", "The first three moduli are a polycrystal's, as Hill's means of Reuss's and Voigt's bounds, and they give the sound speeds and the Debye temperature. The hydrostatic bulk modulus is a single crystal's, in the limit of zero pressure. The minimum conductivity is Cahill's estimate of what vibrations alone would carry in the same solid fully disordered, at high temperature, and isn't the crystal's.", "An elastically stable crystal can still have unstable vibrations.", "With 4f held in the core, any softening from those electrons' order or their response to a strain is left out. In our tests on 19 such crystals of trivalent lanthanides, eight of them elements, the bulk modulus was typically 4% from the measured one.", "The remaining notes are on the crystal's structure and ground state.", "Nd is calculated as trivalent, with its 4f electrons held in the core, so their moment and levels are left out. Its PAW file is pslibrary's, regenerated with an added f projector that was set by agreement with VASP.", "The gap in r²SCAN is usually too narrow, but the 4f levels that are left out, above all Pr's and Tb's, can really lie inside a wide gap, and make the real one narrower still."], "structure": {"cell": {"a": 6.204, "b": 7.197, "c": 11.054}, "sites": [["Nd", "4c", 0.1079, 0.25, 0], ["Nd", "4d", 0.3718, 0.5352, 0.25], ["Si", "4c", 0.612, 0.25, 0], ["O", "8e", 0.2309, 0.5753, 0.0324], ["O", "8e", 0.4511, 0.2341, 0.6173], ["Se", "4d", 0.0781, 0.8895, 0.25]], "relaxed_in": "r²SCAN", "starting_structure": "a calculated one from the Materials Project"}, "values": {"bulk_modulus_GPa": 111, "shear_modulus_GPa": 59.0, "young_modulus_GPa": 150, "poisson_ratio": 0.27, "elastically_stable": true, "elastic_constants_GPa": {"C11": 210, "C12": 77.6, "C13": 55.1, "C22": 196, "C23": 65.2, "C33": 200, "C44": 57.0, "C55": 49.7, "C66": 55.3}, "density_g_per_cm3": 6.18, "hydrostatic_bulk_modulus_GPa": 111, "bulk_modulus_bounds_GPa": [111, 111], "shear_modulus_bounds_GPa": [58.5, 59.6], "universal_anisotropy_index": 0.1, "bulk_over_shear_modulus": 1.88, "young_moduli_along_x_y_z_GPa": [174, 157, 173], "linear_compressibilities_along_x_y_z_per_TPa": [2.84, 2.89, 3.28], "longitudinal_sound_speed_km_per_s": 5.54, "transverse_sound_speed_km_per_s": 3.09, "mean_sound_speed_km_per_s": 3.44, "debye_temperature_K": 411, "minimum_lattice_thermal_conductivity_W_per_m_K": 1.1}, "measured": ["Measured: density 6.246 g/cm³ (orthorhombic, 111 K, calculated from X-ray cell).", "Measured: density 6.246 g/cm³ (orthorhombic, 111 K, X-ray density)."], "ground_state": {"method": "r²SCAN", "program": "our DFT code", "energy_above_hull_meV_per_atom": 0, "magnetic_order_without_4f_moments": "none"}, "run_times": {"this_property": ["Our DFT code, r²SCAN relaxation in a fixed cell for the elastic constants, 7 runs (32 atoms, 36 k-points): from 13 s (2 steps) to 37 s (5 steps) on 16 vCPUs (AMD EPYC), summing to 3.4 min."]}}